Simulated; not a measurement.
{"formula": "Ag6Mo10O33", "space_group": "P-1", "property": "spin–orbit splittings at the band edges", "method": {"name": "r²SCAN with spin–orbit coupling", "program": "dft", "known_error": "In our tests on 11 semiconductors with no atom heavier than tellurium, r²SCAN's split-off energies were typically 5% under the measured ones (in Carrier and Wei, arXiv:cond-mat/0403409), while its gaps are usually too narrow, and its spin splittings have had only one test against measurement (Sakano et al., arXiv:1205.3005)."}, "notes": ["The bands, and so the gap, were made self-consistent with spin–orbit coupling, with no atom moved.", "The crystal has an inversion, which with time reversal keeps every level twofold, so no band's spins are split.", "Coordinates of k are in the reciprocal axes of the conventional cell.", "The remaining notes are on the crystal's structure and ground state.", "r²SCAN puts Cu's and Ag's filled d levels too high, so such a compound's gap is typically 0.8 to 1.5 eV too narrow, and can close."], "values": {"r²SCAN_gap_without_the_coupling_eV": 2.03, "r²SCAN_gap_with_the_coupling_eV": 1.98, "valence_top_at": "zone-boundary point k = (0, 0.5, 0.5)", "conduction_bottom_at": "near k = (0.46, −0.17, 0.08)", "valence_spin_splitting_meV": 0, "valence_spin_splitting_coefficient_α_eV_Å": 0, "conduction_spin_splitting_meV": 0, "conduction_spin_splitting_coefficient_α_eV_Å": 0}, "structure": {"cell": {"a": 7.527, "b": 8.18, "c": 11.269, "alpha": 83.68, "beta": 77.36, "gamma": 74.75}, "sites": [["Ag", "2i", 0.1606, 0.478, 0.2098], ["Ag", "2i", 0.347, 0.0146, 0.2474], ["Ag", "2i", 0.494, 0.4472, 0.7621], ["Mo", "2i", 0.0678, 0.7647, 0.5074], ["Mo", "2i", 0.1505, 0.2041, 0.97], ["Mo", "2i", 0.182, -0.0007, 0.6842], ["Mo", "2i", 0.2904, 0.797, 0.9836], ["Mo", "2i", 0.4348, 0.2281, 0.4922], ["O", "1a", 0, 0, 0], ["O", "2i", 0.0302, 0.0115, 0.3764], ["O", "2i", 0.0373, 0.6201, 0.6264], ["O", "2i", 0.0993, 0.1713, 0.7742], ["O", "2i", 0.1054, 0.6686, 0.0218], ["O", "2i", 0.1787, 0.2122, 0.1181], ["O", "2i", 0.1778, 0.6512, 0.3814], ["O", "2i", 0.1864, 0.1756, 0.5188], ["O", "2i", 0.215, 0.8273, 0.7879], ["O", "2i", 0.2574, 0.3539, 0.8887], ["O", "2i", 0.2937, 0.8242, 0.5303], ["O", "2i", 0.327, 0.8006, 0.1301], ["O", "2i", 0.3484, 0.0065, 0.9208], ["O", "2i", 0.3915, 0.3826, 0.5917], ["O", "2i", 0.4049, 0.3306, 0.3531], ["O", "2i", 0.4432, 0.0148, 0.6216], ["O", "2i", 0.4839, 0.6509, 0.9147]], "relaxed_in": "r²SCAN", "starting_structure": "a calculated one from the Materials Project"}, "ground_state": {"method": "r²SCAN", "program": "dft", "energy_above_hull_meV_per_atom": 15, "magnetic_order": "none"}, "notes_on_the_results": {"notes": ["Without the coupling, neither edge is a threefold level that lies clear of the other bands, so no split-off energy is given."]}, "run_times": {"this_property": ["r²SCAN+SOC single point with band energies (49 atoms, 18 k-points, with a search for the band edges over many further k-points): 90 s on 16 vCPUs (AMD EPYC)."]}}